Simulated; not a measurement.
{"formula": "Gd5Rh3", "space_group": "P6_3/mcm", "property": "magnetic ground state among collinear orders", "method": {"name": "r²SCAN", "program": "dft", "known_error": "On compounds whose moments are Gd's in our tests, it told rightly whether a magnet has a net moment or is an antiferromagnet in 74 of 88, and gave a net moment to 14 of the 68 antiferromagnets. Its competing phases and elements may have used any of our builds. Put on one zero, their energies agreed within 0.13 meV per atom in nine of ten, but about one magnetic run in fifty ended in another state."}, "notes": ["The moments are spins alone, and a site's is that within a sphere whose radius is about 0.4 of its atom's shortest bond.", "A label such as Gd1 counts that element's sites, in the structure's order.", "The polarisation is averaged over about 0.1 eV.", "r²SCAN can choose the wrong magnetic order in a metal."], "caution": "Some of these results are doubtful; see the notes after them.", "structure": {"cell": {"a": 8.283, "c": 6.416}, "sites": [["Gd", "4d", "1/3", "2/3", 0], ["Gd", "6g", 0.2536, 0, 0.25], ["Rh", "6g", 0.6063, 0, 0.25]], "relaxed_in": "r²SCAN", "starting_structure": "a calculated one from the Open Quantum Materials Database"}, "values": {"magnetic_order": "ferromagnetic", "kind_of_order_is_decided_in_this_method": false, "net_moment_μB_per_formula_unit": 36.99, "magnetisation_T": 2.26, "site_moments_μB": {"Gd1": 7.17, "Gd2": 7.14, "Rh": -0.16}, "spin_polarisation_at_fermi_level_percent": 37, "list_of_orders": [{"order": "parallel spins", "energy_meV_per_magnetic_atom": 0}, {"order": "spins opposed in none of the Gd1–Gd1 pairs at 3.21 Å and half of the Gd1–Gd2 pairs at 3.53 Å", "energy_meV_per_magnetic_atom": 1.3}, {"order": "spins opposed in half of the Gd1–Gd1 pairs at 3.21 Å and 3/4 of the Gd1–Gd2 pairs at 3.53 Å", "energy_meV_per_magnetic_atom": 3.8}, {"order": "spins opposed in all of the Gd1–Gd1 pairs at 3.21 Å and half of the Gd1–Gd2 pairs at 3.53 Å", "energy_meV_per_magnetic_atom": 7.3}]}, "ground_state": {"method": "r²SCAN", "program": "dft", "energy_above_hull_meV_per_atom": 20}, "notes_on_the_results": {"notes": ["By their coarse meshes of k-points, the list's energies can be several meV off.", "The magnetic order is undecided, since the lowest states are too close to rank with confidence. One of them has a net moment of 14.9 μB per formula unit, and the values are for another.", "This is the lowest state found from 52 collinear starts. The list's distances and energies, per Gd, are from rougher runs with fewer k-points, on the structure relaxed from parallel spins. With the two compared states relaxed and with the full k-points, the best other state lies 0.7 meV per Gd higher. The list leaves out further states, from +4.2 up."]}}